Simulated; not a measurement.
{"formula": "CsSbS2", "space_group": "P2_1/c", "property": "the gap in a hybrid that is tuned to an exact condition in this crystal", "method": {"name": "an optimally tuned hybrid, starting from the crystal as relaxed in r²SCAN+rVV10", "program": "Our DFT code; Quantum ESPRESSO 7.5 and the patched development version 8.0dev_s227 for the tuning; Wannier90 4.0.3", "run_in": "an optimally tuned hybrid with spin–orbit coupling", "in_general": "It is a PBE-based variant of Wing et al.'s hybrid (arXiv:2012.03278). Exact exchange has a share 1/ε∞ at long range. At short range it is tuned until removing an electron from a valence Wannier function costs its level's depth. Elements beyond Ni bring spin–orbit coupling. On 16 simple solids' measured cells, ours missed measured gaps by 0.13 eV on average, 0.4 at worst, allowing for omitted zero-point motion. Quantum ESPRESSO gives the energies, Wannier90 the function, pydefect the images' term and our DFT code the bands. Our own scripts find the share and the function's level and spread, and take spin–orbit coupling and off-mesh edges from a simpler hybrid.", "caveats": ["With r²SCAN's permittivity in place of a hybrid's, this version's gaps lay 0.1 eV under the published method's on average in 16 solids, and 0.3 eV under at most."]}, "notes": ["The crystal as relaxed in r²SCAN+rVV10 was calculated, with no atom moved, in a hybrid based on PBE whose share of exact exchange changes smoothly with the distance between electrons, from one value to another, and is half-way at 1.3 Å. That distance, set by a range parameter of 0.2 per bohr, is held fixed. Quantum ESPRESSO and Wannier90 tuned the share, and our DFT code gave the bands.", "The share at short range was tuned on a Wannier function of the topmost isolated valence bands (6 per formula unit), the one whose mean level was highest in a first trial. Its centre is at S, and its spread is 2.52 Å²."], "values": {"band_gap_by_the_optimally_tuned_hybrid_in_eV": 3.06, "excess_of_the_least_direct_gap_over_the_band_gap_by_the_optimally_tuned_hybrid_in_eV": 0.15, "tuned_share_of_exact_exchange_at_short_range_in_%": 26.2, "spread_of_the_Wannier_function_that_it's_tuned_on_in_Å²": 2.52}, "structure": {"cell": {"a": 7.539, "b": 9.802, "c": 7.121, "beta": 102.32}, "sites": [["Cs", "4e", 0.1564, 0.0688, 0.2896], ["Sb", "4e", 0.4059, 0.6675, 0.3617], ["S", "4e", 0.1849, 0.7452, 0.547], ["S", "4e", 0.3174, 0.0655, 0.8019]], "relaxed_in": "r²SCAN+rVV10", "starting_structure": "a measured one from the Crystallography Open Database"}, "notes_on_the_results": {"notes": ["At long range the share is 19.2%, the inverse of the electronic permittivity, which by perturbation theory in r²SCAN is 5.21, the mean of the principal values 4.11, 5.48 and 6.03.", "In exact theory, taking an electron out of the highest filled level costs just that level's depth. A solid's bands are too spread out to show whether a hybrid obeys this, so it is asked of the function. In a cell of 48 atoms, with 0.35 eV added for the hole's periodic images, taking the electron out cost 0.05 eV more than the depth at a share of 24%, and 0.04 eV less than the depth at a share of 28%. A straight line through those gives the tuned share, 26.2%. An error of a tenth in the images' term would move that by 1.7 points.", "Band gap in the tuned hybrid, with spin–orbit coupling: 3.06 eV, indirect, from a point near k = (0.04, 0, 0.38) to a point near k = (0.33, 0, 0). The least direct gap is 3.21 eV, at a point near k = (0.26, 0.27, 0.04). Without the coupling the band gap is 3.08 eV. The change that the coupling makes was found on a coarser k-mesh. Here k is in the reciprocal axes of the conventional cell."]}, "run_times": {"this_calculation": ["Our DFT code, r²SCAN DFPT permittivity and Born charges with their ground state (16 atoms, 36 k-points, further k-points of its own for the field's response): 23 s on 16 vCPUs (Intel Xeon).", "pydefect, image-charge correction: 2 s on 4 vCPUs (Intel Xeon).", "Our DFT code, PBE-based global hybrid single point with band energies, 2 runs (16 atoms): 1.7 min (8 k-points, bands at 8 k-points) and 8.2 min (20 k-points, bands at 10 k-points) on 16 vCPUs.", "Our DFT code, range-separated hybrid single point, 2 runs (16 atoms): 46 s (8 k-points) and 96 s (20 k-points) on 16 vCPUs (AMD EPYC).", "Our DFT code, r²SCAN+SOC single point with band energies (16 atoms, 12 k-points, with a search for the band edges over many further k-points): 21 s on 16 vCPUs (Intel Xeon).", "Our DFT code, PBE-based global hybrid+SOC single point with band energies (16 atoms, 8 k-points, bands at 5 k-points): 7.6 min on 32 vCPUs (AMD EPYC)."]}}